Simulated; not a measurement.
{"formula": "ZrSe3", "space_group": "P2_1/m", "property": "core-level shift in X-ray photoemission", "of": {"line": "Se 3d", "reference": "2H-NbSe₂, in space group 194"}, "method": {"name": "r²SCAN without spin–orbit coupling, with a core electron taken out of one atom in a supercell of 32 atoms, and the valence electrons relaxed (ΔSCF). Our own script subtracts the reference crystal's result", "program": "VASP 6.6.1, with our DFT code and pydefect 0.10.1 for a charged supercell's images", "known_error": "In our tests on 31 lines of mostly covalent crystals with a gap and no oxygen or halogen, it missed the measured shifts by 0.3 eV on average, usually too high, and by about 0.9 in diamond, AlN and ZnS, while in ionic oxides most shifts were about 1 eV too high."}, "notes": ["The hole leaves the supercell charged. The screening part includes a correction of +0.24 eV for its periodic images, with the electrons' permittivity of 6.4 to 11.2 that our DFT code gives in r²SCAN.", "Counted from the valence band's top, as the known error's measurements of such crystals are too, a shift tells as much of that top as of the atom's charge. Counted from the Fermi level, as most spectra are, the line would lie higher by up to that top's real distance from the conduction band. The top is r²SCAN's, whose error differs between kinds of state, so a small shift between two crystals with unlike tops may be the functional's.", "The sites of Se are numbered as the structure lists them, and a value without a site is the mean over its atoms.", "A positive shift is a higher binding energy than the reference's. The initial-state part is from the level's depth in the ground state, and the screening part is positive where the hole is screened less well than in the reference. Satellites, vibrations and surfaces are left out.", "The level's depth is from the crystal's own cell, and the screening part from two runs of the supercell with the same settings, with the hole and without. There the hole's atom is a species of its own, and the others may have softer PAW files.", "The reference was calculated at its measured structure."], "caution": "The crystal's structure or ground state is in some doubt; see the notes after the results.", "structure": {"cell": {"a": 5.438, "b": 3.762, "c": 9.494, "beta": 97.56}, "sites": [["Zr", "2e", 0.2144, 0.25, 0.3435], ["Se", "2e", 0.0445, 0.25, 0.8267], ["Se", "2e", 0.6141, 0.25, 0.8326], ["Se", "2e", 0.737, 0.25, 0.4456]], "relaxed_in": "r²SCAN+rVV10", "starting_structure": "a measured one from the Crystallography Open Database"}, "values": {"binding_energy_from_the_valence_band_top_eV": 53.69, "binding_energy_shift_eV": 0.59, "initial_state_part_eV": 0.1, "screening_part_eV": 0.49, "binding_energy_from_the_valence_band_top_by_site_eV": {"Se1": 54.01, "Se2": 53.99, "Se3": 53.08}, "binding_energy_shift_by_site_eV": {"Se1": 0.91, "Se2": 0.89, "Se3": -0.02}, "initial_state_part_by_site_eV": {"Se1": 0.42, "Se2": 0.41, "Se3": -0.51}, "screening_part_by_site_eV": {"Se1": 0.49, "Se2": 0.48, "Se3": 0.49}, "counted_from": "the valence band's top", "reference_counted_from": "the Fermi level"}, "ground_state": {"method": "r²SCAN+rVV10", "program": "our DFT code", "energy_above_hull_meV_per_atom": 0, "magnetic_order": "none"}, "notes_on_the_results": {"notes": ["In r²SCAN, whose gaps are usually too narrow, the hole at Se1 and Se2 pulls an empty level down to the valence band, and 0.1 electrons fall into it. That makes the energy less sure than usual. If a real hole does so too, its line has satellites, and this is the energy of its best screened part.", "The remaining notes are on the crystal's structure and ground state.", "At its size, the gap in r²SCAN+rVV10 is typically 20 to 40% too narrow, by our tests, and can be under half the real one."]}, "run_times": {"this_property": ["Our DFT code, r²SCAN DFPT permittivity and Born charges with their ground state (8 atoms, 168 k-points, 840-point k-mesh for the field's response in a reduced basis): 7.8 min on 16 vCPUs (AMD EPYC).", "pydefect, image-charge correction: 2 s on 4 vCPUs (AMD EPYC).", "Its runs, timed or not, include those on its reference."]}}